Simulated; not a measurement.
{"formula": "Ti3TaSn2C2", "space_group": "P3m1", "property": "plasma frequency and Fermi velocity", "method": {"name": "r²SCAN", "program": "The DFT code and BoltzTraP2 26.3.1", "known_error": "In our tests on 28 metals, its plasma frequencies missed the measured ones by 13% in the median and were mostly too high, most of all in the magnets Fe and FeSn, at 1.7 and 2.6 times the measured."}, "notes": ["BoltzTraP2 interpolated the bands from 181 irreducible k-points. The sums over the Fermi surface are at 300 K, without spin–orbit coupling. The plasma frequency is Drude's, unscreened. All electrons are taken to have one mean free path λ, which isn't calculated. Correlations that make electrons heavier are left out.", "The remaining notes are on the crystal's structure and ground state.", "r²SCAN puts grey tin, the reference for Sn, about 0.1 eV per atom too far below white tin, the metal (against the real difference in Mehl et al., arXiv:2010.07168). So a metal's formation energy can be about 0.1 eV too high for each Sn atom, as our fit to measured intermetallics also finds, with a wide scatter. That changes its energy above the hull only where elemental Sn is a competing phase."], "structure": {"cell": {"a": 3.165, "c": 13.833}, "sites": [["Ti", "1a", 0, 0, 0], ["Ti", "1a", 0, 0, 0.3345], ["Ti", "1b", "1/3", "2/3", 0.495], ["Ta", "1b", "1/3", "2/3", 0.8311], ["Sn", "1a", 0, 0, 0.6616], ["Sn", "1b", "1/3", "2/3", 0.1669], ["C", "1c", "2/3", "1/3", 0.4146], ["C", "1c", "2/3", "1/3", 0.9197]], "relaxed_in": "r²SCAN", "starting_structure": "a calculated one from the Open Quantum Materials Database"}, "values": {"plasma_frequency_eV": 4.5, "rms_fermi_velocity_1e5_m_per_s": 5.01, "resistivity_times_mean_free_path_1e-16_ohm_m2": 13.6, "lowest_plasma_frequency_eV": 2.81, "highest_plasma_frequency_eV": 5.14, "resistivity_times_mean_free_path_along_best_axis_1e-16_ohm_m2": 10.5, "resistivity_times_mean_free_path_along_worst_axis_1e-16_ohm_m2": 33.8}, "ground_state": {"method": "r²SCAN", "program": "dft", "energy_above_hull_meV_per_atom": 24, "magnetic_order": "none"}, "notes_on_the_results": {"notes": ["The plasma frequency is 5.14 eV in the ab plane and 2.81 along c, with a root mean square of 4.50. On their own k-mesh, these sums have 0.46 states per eV and atom at the Fermi level.", "The resistivity times λ is 10.5 × 10⁻¹⁶ Ω m² in the ab plane and 33.8 along c, with a harmonic mean of 13.6."]}, "run_times": {"this_property": ["r²SCAN single point with band energies, 2 runs (8 atoms, 441 k-points): 26 s (bands at 100 k-points) and 29 s (bands at 181 k-points) on 4 vCPUs (AMD EPYC).", "r²SCAN single point with band energies (8 atoms, 441 k-points, bands at 320 k-points): 16 s on 16 vCPUs (AMD EPYC).", "BoltzTraP2, band interpolation and Boltzmann transport, 2 runs (8 atoms, 8 bands): 10 s (181 irreducible k-points) and 11 s (100 irreducible k-points) on 4 vCPUs (AMD EPYC).", "Together these used 9.3 vCPU-minutes."]}}